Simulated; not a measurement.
{"formula": "Ca4Ti3O10", "space_group": "Pbca", "property": "a calculation that gave no result", "of": {"calculation": "a core-hole calculation", "settings": {"element": "Ca", "functional": "hse06"}}, "method": {"name": "a core-hole calculation in HSE06, for the crystal as relaxed in r²SCAN", "program": "dft"}, "notes": ["The remaining notes are on the crystal's structure and ground state.", "The gap in r²SCAN is typically 20 to 30% too narrow, by our tests."], "structure": {"cell": {"a": 5.392, "b": 5.453, "c": 27.007}, "sites": [["Ca", "8c", 0.0056, 0.0391, 0.4304], ["Ca", "8c", 0.0073, 0.5408, 0.7949], ["Ti", "4a", 0, 0, 0], ["Ti", "8c", 0.0005, 0.0082, 0.8578], ["O", "8c", 0.0644, 0.5193, 0.2877], ["O", "8c", 0.0736, 0.5175, 0.5704], ["O", "8c", 0.2104, 0.7125, 0.1512], ["O", "8c", 0.2107, 0.7081, 0.8692], ["O", "8c", 0.2093, 0.7095, 0.9891]], "relaxed_in": "r²SCAN", "starting_structure": "a calculated one from the Materials Project"}, "ground_state": {"method": "r²SCAN", "program": "dft", "energy_above_hull_meV_per_atom": 7, "magnetic_order": "none"}, "notes_on_the_results": {"notes": ["The supercell needed more memory than a run is given here."]}, "run_times": {"this_calculation": ["HSE06 single point (68 atoms, 12 k-points): 98 s on 16 vCPUs (AMD EPYC).", "r²SCAN DFPT permittivity and Born charges with their ground state (68 atoms, 30 k-points, further k-points of its own for the field's response): 2.5 min on 16 vCPUs (AMD EPYC).", "pydefect, image-charge correction: 1 s on 4 vCPUs (Intel Xeon).", "HSE06 ΔSCF core-level binding energy from a ground state and a spin-polarised core-hole run, out of memory (272 atoms, 3 k-points): 90 s on 16 vCPUs (AMD EPYC).", "Together these used 90 vCPU-minutes."]}}